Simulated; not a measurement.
{"formula": "TaRu", "space_group": "Pm-3m", "property": "Bader charges", "method": {"name": "r²SCAN, with Bader's analysis of the density", "program": "our DFT code", "known_error": "In our tests on over 100 crystals, our DFT code's and VASP's mean charges of an element differed by 0.01 e in the median, and by about 0.3 e at most, in perchlorates, where our DFT code's match a calculation with all the electrons."}, "notes": ["A Bader charge is not an oxidation state: in a salt it's usually smaller, and in an alloy it also counts how the atoms share the space.", "Our own script averages the atoms' charges, and gives any maximum of the density on a bond between two like atoms of a non-metal or metalloid to those atoms.", "Electrons between the atoms, as in an electride, count as an atom's unless the density has a maximum there.", "The values leave out spin–orbit coupling.", "The remaining notes are on the crystal's structure and ground state.", "A real form can lie above another if it is made at high pressure or temperature. DFT can also misrank two forms, as r²SCAN puts rutile above anatase, and hcp Co above bcc.", "The magnetic orders were compared without spin–orbit coupling, which is strong on Ru, and can change which is lowest.", "r²SCAN can give a metal moments that are too large, or that the real one lacks, and can choose the wrong order."], "caution": "The crystal's structure or ground state is in some doubt; see the notes after the results.", "values": {"mean_charges_e": {"Ta": 1.19, "Ru": -1.19}, "mean_basin_volumes_Å3": {"Ta": 13.5, "Ru": 18.0}}, "structure": {"cell": {"a": 3.16}, "sites": [["Ta", "1a", 0, 0, 0], ["Ru", "1b", 0.5, 0.5, 0.5]], "relaxed_in": "r²SCAN", "starting_structure": "a calculated one from the Materials Project"}, "ground_state": {"method": "r²SCAN", "program": "our DFT code", "energy_above_hull_meV_per_atom": 98, "magnetic_order": "ferromagnetic"}, "notes_on_the_results": {"notes": ["The remaining notes are on the crystal's structure and ground state.", "The crystal lies 98 meV per atom above another structure of this formula, one from our own calculations in space group P2/m."]}, "run_times": {"this_property": ["Our DFT code, r²SCAN single point with Bader charges (2 atoms, 6,912 k-points, spin-polarised): 6 s on 4 vCPUs (AMD EPYC)."]}}